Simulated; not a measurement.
{"formula": "CoRh3Pt2", "space_group": "C2/m", "property": "magnetic ground state among collinear orders", "method": {"name": "r²SCAN", "program": "dft", "known_error": "On metals of V to Ni other than oxides and halides in our tests, it told rightly whether a magnet has a net moment or is an antiferromagnet in 82 of 96, made strong magnets' net moments 14% too large on average, and gave moments to 13 of 22 that have no magnetic order. Its competing phases and elements may have used any of our builds. Put on one zero, their energies agreed within 0.13 meV per atom in nine of ten, but about one magnetic run in fifty ended in another state."}, "notes": ["The moments are spins alone, and a site's is that within a sphere whose radius is about 0.4 of its atom's shortest bond.", "A label such as Rh1 counts that element's sites, in the structure's order.", "The values with spin–orbit coupling rest on a further run, with no atom moved and the spins started along c. All the others leave it out.", "r²SCAN puts the magnetic metals Cr, Fe and Co too low in energy beside many of their compounds, so one that has been made can seem unstable, most of all where that element is among its competing phases.", "Plain r²SCAN's moments in the antiferromagnetic metals that we tested were about right where the measured ones are large, but 1 to 2 μB too high where those are about 2 μB or less. Plain r²SCAN also gives moments, small or large, to many metals that have no magnetic order."], "caution": "Some of these results are doubtful; see the notes after them.", "values": {"magnetic_order": "antiferromagnetic", "kind_of_order_is_decided_in_this_method": false, "net_moment_μB_per_formula_unit": 0.0, "site_moments_μB": {"Co": [2.3, -2.3], "Rh1": [0.63, -0.63], "Rh2": [0.5, -0.5, 0.28, -0.28], "Pt": [0.25, -0.25, 0.18, -0.18]}, "with_spin_orbit": {"sizes_of_spin_moments_μB": {"Co": 2.28, "Rh": {"from": 0.25, "to": 0.61}, "Pt": 0.2}}, "without_it_on_the_same_k_points": {"sizes_of_spin_moments_μB": {"Co": 2.29, "Rh": {"from": 0.26, "to": 0.63}, "Pt": 0.21}}, "list_of_orders": [{"order": "the ground state's order (spins opposed in none of the Co–Co pairs at 2.70 Å, none at 4.69 Å and half at 6.82 Å)", "energy_meV_per_magnetic_atom": -9.1}, {"order": "spins opposed in none of the Co–Co pairs at 2.70 Å, none at 4.69 Å and all at 6.82 Å", "energy_meV_per_magnetic_atom": -2.0}, {"order": "parallel spins", "energy_meV_per_magnetic_atom": 0}, {"order": "spins opposed in none of the Co–Co pairs at 2.70 Å, all at 4.69 Å and none at 6.82 Å", "energy_meV_per_magnetic_atom": 17.8}, {"order": "spins opposed in all of the Co–Co pairs at 2.70 Å, none at 4.69 Å and half at 6.82 Å", "energy_meV_per_magnetic_atom": 62}]}, "structure": {"cell": {"a": 13.378, "b": 2.697, "c": 4.688, "beta": 96.85}, "sites": [["Co", "2a", 0, 0, 0], ["Rh", "2d", 0, 0.5, 0.5], ["Rh", "4i", 0.1627, 0, 0.3875], ["Pt", "4i", 0.3392, 0, 0.1125]], "relaxed_in": "r²SCAN", "starting_structure": "a calculated one from the Alexandria database"}, "ground_state": {"method": "r²SCAN", "program": "dft", "energy_above_hull_meV_per_atom": 59}, "notes_on_the_results": {"notes": ["By their coarse meshes of k-points, the list's energies can be several meV off.", "The magnetic order is undecided, since the lowest states are too close to rank with confidence. One of them has a net moment of 4.1 μB per formula unit, and the values are for another. Spins are parallel out to 5.40 Å, and opposed in half of the Co–Co pairs at 6.82 Å and in none at 7.15 Å. The spins form (100) layers 6.6 Å apart, two up and two down.", "This is the lowest state found from 12 collinear starts. The list's distances and energies, per Co, are from rougher runs with fewer k-points, on the structure relaxed from parallel spins. With the full k-points, and relaxed only where that promised a gain, this state lies 2.6 meV per Co below parallel spins. Relaxing this order promised next to no gain, so its structure is the one to which the parallel start relaxed. The list leaves out further states, from +29 up."]}}